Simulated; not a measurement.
{"formula": "Cd2ZnTe2Se", "space_group": "Cmc2_1", "property": "point defect", "of": {"defect": "Se vacancy"}, "method": {"name": "DD-RSH-CAM supercell at one k-point, with the atoms held where r²SCAN+rVV10 left them after a search in PBEsol, and corrected for its size", "program": "VASP 6.6.1, with our DFT code for the band gap and the permittivities, and pydefect 0.10.1 for the correction", "known_error": "Seven anion vacancies' levels were 0.2 eV from measured ones on average."}, "notes": ["Charges from +2 to −4 were calculated, in a supercell of 48 atoms whose images lie 10.4 Å apart. There, at one mean-value k-point, away from Γ, VASP relaxed 21 defect structures with PBEsol, and then, with r²SCAN+rVV10, the best at each charge that the defect held. A relaxation stops, often at its first step in the second functional, once it is predicted to gain under 4 meV more in the first or 8 meV in the second, and that gain is counted. One that runs out of steps may have up to 50 meV left. The size correction (after Kumagai and Oba) uses a static permittivity of 10.0 to 10.5 by axis.", "Only the nearest neighbours are listed, so longer bonds may be left out.", "The remaining notes are on the crystal's structure and ground state.", "The gap in r²SCAN+rVV10 is typically 20 to 30% too narrow, by our tests.", "With spin–orbit coupling a gap in r²SCAN+rVV10 is usually too narrow, so it needn't be nearer the real one than the gap without."], "caution": "Some of these results are doubtful; see the notes after them.", "values": {"host_band_gap_eV": 2.2, "stable_charges": [2, 0, -2], "transition_levels": [{"charges": "+2/0", "above_valence_band_eV": 0.84, "below_conduction_band_eV": 1.37}, {"charges": "0/-2", "above_valence_band_eV": 2.19, "below_conduction_band_eV": 0.01}]}, "structure": {"cell": {"a": 13.283, "b": 7.594, "c": 7.158}, "sites": [["Cd", "8b", 0.1564, 0.1779, 0], ["Zn", "4a", 0, 0.3558, 0.4768], ["Te", "8b", 0.1562, 0.1794, 0.6063], ["Se", "4a", 0, 0.3562, 0.1321]], "relaxed_in": "r²SCAN+rVV10", "starting_structure": "a calculated one from the Alexandria database"}, "ground_state": {"method": "r²SCAN+rVV10", "program": "our DFT code", "energy_above_hull_meV_per_atom": 30, "magnetic_order": "none"}, "notes_on_the_results": {"notes": ["VASP then ran DD-RSH-CAM on five of the defect's structures and on the perfect cell, with the atoms held. Those are the states that were stable in r²SCAN or might become so, and the hybrid hasn't tested any other charge. The valence-band top is the perfect cell's highest level, moved by r²SCAN's step from its k-point to the true top, and the gap of 2.2 eV is DD-RSH-CAM's by our DFT code. These values leave out spin–orbit coupling, which narrows the ground state's gap by 0.20 eV. DD-RSH-CAM's share of exact exchange falls from 100% at short range to 14% at long range, which is the inverse of the crystal's electronic permittivity, and is half way between at 0.4 Å.", "As the Fermi level rises through the gap, the defect's charge goes from +2 to 0, then −2. (+2/0) lies 0.84 eV above the valence-band top and 1.37 eV below the conduction-band bottom. It takes more than one electron at once (negative U), and there the charge +1 lies 0.38 eV higher. (0/−2) lies 2.19 eV above the valence-band top and 0.01 eV below the conduction-band bottom. It takes more than one electron at once (negative U), and there the charge −1 lies 0.12 eV higher.", "Counting from the valence-band top, the study from r²SCAN+rVV10's energies, in HSE06's gap of 1.7 eV, has (+2/0) at 0.52 eV. That puts (+2/0) 1.23 eV below HSE06's conduction-band bottom.", "At a charge of +2, its 2 nearest Zn (at first 2.46 Å away) move about 0.7 Å outwards, and its 2 nearest Cd (at first 2.65 Å away) move about 0.65 Å outwards. At a charge of 0, its 2 nearest Zn (at first 2.46 Å away) move by up to 0.8 Å outwards and 0.4 Å inwards, and its 2 nearest Cd (at first 2.65 Å away) move about 0.65 Å inwards. At a charge of −2, one Cd atom nearby moves 1.5 Å towards the site, and then has 2 Zn at 2.60 to 3.09 Å and 1 Cd at 3.10 Å, while one other Cd atom moves 0.8 Å towards the site.", "That near the conduction-band bottom, and at so high a charge, (0/−2) may not lie in the gap at all, given the error of the correction for the cell's size."]}, "run_times": {"this_property": ["Our DFT code, r²SCAN DFPT permittivity and Born charges with their ground state (12 atoms, 72 k-points, 6×6×6 k-mesh for the density and further k-points of its own for the field's response): 8.9 min on 4 vCPUs (Intel Xeon 6975P-C).", "Our DFT code, RPA@r²SCAN dielectric matrix at one q-point with its ground state (12 atoms, 2 k-points, 1,506 empty bands, 150 eV screening cutoff): 56 s on 16 vCPUs (AMD EPYC).", "Our DFT code, DD-RSH-CAM single point (12 atoms, 48 k-points): 4.2 min on 16 vCPUs (AMD EPYC).", "Our DFT code, r²SCAN single point, 2 runs (12 atoms): 11 s (36 k-points) and 20 s (120 k-points) on 4 vCPUs (AMD EPYC 9R45).", "Our DFT code, r²SCAN single point with band energies, 3 runs (12 atoms): from 31 s (64 k-points, bands at 4 k-points) to 43 s (36 k-points, bands at 51 k-points) on 4 vCPUs (Intel Xeon), summing to 1.9 min.", "Our DFT code, HSE06 single point (12 atoms, 48 k-points): 3.2 min on 16 vCPUs (AMD EPYC).", "Our DFT code, r²SCAN DFPT Γ-point phonons, permittivity and Born charges with their ground state (12 atoms, 72 k-points, 6×6×6 k-mesh for the density and further k-points of its own for the field's response): 3.8 min on 16 vCPUs (Intel Xeon).", "pydefect, finite-size charge corrections, 27 runs: 1 to 4 s each on 4 vCPUs, summing to 69 s.", "Its runs, timed or not, include those on the perfect crystal, and the semilocal search for the defect's structures."]}}